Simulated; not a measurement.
{"formula": "PdAl", "space_group": "R-3", "property": "plasma frequency and Fermi velocity", "method": {"name": "r²SCAN", "program": "The DFT code and BoltzTraP2 26.3.1", "known_error": "In our tests on 28 metals, its plasma frequencies missed the measured ones by 13% in the median and were mostly too high, most of all in the magnets Fe and FeSn, at 1.7 and 2.6 times the measured."}, "notes": ["BoltzTraP2 interpolated the bands from 2046 irreducible k-points. The sums over the Fermi surface are at 300 K, without spin–orbit coupling. The plasma frequency is Drude's, unscreened. All electrons are taken to have one mean free path λ, which isn't calculated. Correlations that make electrons heavier are left out.", "The remaining notes are on the crystal's structure and ground state.", "A real form can lie above another if it is made at high pressure or temperature. DFT can also misrank two forms, as r²SCAN puts rutile above anatase, and hcp Co above bcc."], "values": {"plasma_frequency_eV": 3.0, "rms_fermi_velocity_1e5_m_per_s": 5.03, "resistivity_times_mean_free_path_1e-16_ohm_m2": 29.8, "lowest_plasma_frequency_eV": 2.57, "highest_plasma_frequency_eV": 3.71, "resistivity_times_mean_free_path_along_best_axis_1e-16_ohm_m2": 19.7, "resistivity_times_mean_free_path_along_worst_axis_1e-16_ohm_m2": 39.9}, "structure": {"cell": {"a": 15.639, "c": 5.276}, "sites": [["Pd", "3a", 0, 0, 0], ["Pd", "18f", 0.0133, 0.43, 0.3314], ["Pd", "18f", 0.0679, 0.8897, 0.3349], ["Al", "3b", 0, 0, 0.5], ["Al", "18f", 0.014, 0.4296, 0.8317], ["Al", "18f", 0.0688, 0.8889, 0.8334]], "relaxed_in": "r²SCAN", "starting_structure": "a calculated one from the Materials Project"}, "ground_state": {"method": "r²SCAN", "program": "dft", "energy_above_hull_meV_per_atom": 6, "magnetic_order": "none"}, "notes_on_the_results": {"notes": ["The plasma frequency is 2.57 eV in the ab plane and 3.71 along c, with a root mean square of 3.00.", "The resistivity times λ is 39.9 × 10⁻¹⁶ Ω m² in the ab plane and 19.7 along c, with a harmonic mean of 29.8.", "The remaining notes are on the crystal's structure and ground state.", "The crystal lies 6 meV per atom above another structure of this formula, one from the Materials Project in space group P2_13."]}, "run_times": {"this_property": ["r²SCAN single point with band energies, 13 runs (26 atoms, 128 k-points): from 13 s (bands at 39 k-points) to 49 s (bands at 511 k-points) on 16 vCPUs (AMD EPYC), summing to 8.1 min.", "BoltzTraP2, band interpolation and Boltzmann transport, 5 runs (26 atoms, 6 bands): from 4 s (39 irreducible k-points) to 20 s (2,046 irreducible k-points) on 4 vCPUs (AMD EPYC), summing to 38 s.", "Together these used 2.2 vCPU-hours."]}}